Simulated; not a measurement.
{"formula": "Ce2Zr2O7", "space_group": "Fd-3m", "property": "band gap and magnetic moments under pressure", "method": {"name": "r²SCAN+U (U = 1 eV on Ce), from cells of slightly less and more volume with the shape and atoms relaxed, at 0 K", "program": "dft", "known_error": "In our tests of r²SCAN on nine mostly stiff crystals without moments, the gap's dE/d ln V was on average 1.0 eV from the measured one and its dE/dP 7 meV per GPa, though a soft crystal's error per GPa can be many times that, and those tests say nothing of a magnet's slopes."}, "notes": ["The remaining notes are on the crystal's structure and ground state.", "In our tests on UO₂, CeO₂ and CeF₃, the gap in r²SCAN+U was about 1 to 3 eV too narrow (against the measured gaps in Chen and Kaltsoyannis, J. Phys. Chem. C 126, 11426, 2022; Lukens et al., Chemical Science, 2023; and Itoh et al., Journal of Luminescence, 2009).", "r²SCAN+U can choose the wrong magnetic order, or give one to a crystal that really has none."], "caution": "Some of these results are doubtful; see the notes after them.", "structure": {"origin_choice": 2, "cell": {"a": 10.756}, "sites": [["Ce", "16c", 0, 0, 0], ["Zr", "16d", 0.5, 0.5, 0.5], ["O", "8a", 0.125, 0.125, 0.125], ["O", "48f", 0.4171, 0.125, 0.125]], "relaxed_in": "r²SCAN+U (U = 1 eV on Ce)", "starting_structure": "a calculated one from the Materials Project"}, "values": {"gap_slope_with_pressure_meV_per_GPa": null, "gap_slope_with_log_volume_eV": null, "least_direct_gap_slope_with_log_volume_eV": null, "log_moment_slope_with_log_volume": 0.07, "hydrostatic_bulk_modulus_GPa": 170}, "ground_state": {"method": "r²SCAN+U", "program": "dft", "energy_above_hull_meV_per_atom": 0, "band_gap_eV": 1.79, "magnetic_order": "ferromagnetic", "kind_of_order_is_decided_in_this_method": false}, "notes_on_the_results": {"notes": ["With 2% less and more volume (steps of 0.02 in ln V), and the shape and atoms relaxed, in the same magnetic order, the pressure changes by +3.55 and −3.27 GPa, which is a bulk modulus of 170 GPa.", "The r²SCAN+U gap changes by −173 meV when squeezed and by +74 meV when stretched. Those make no single slope. The squeezed side alone gives a dE/d ln V of 8.67 eV and the stretched side 3.70, and neither counts as a result.", "The least direct gap changes by −173 meV when squeezed and by +106 meV when stretched. Those make no single slope. The squeezed side alone gives a dE/d ln V of 8.67 eV and the stretched side 5.32, and neither counts as a result.", "The integral of the spin density's size, which is 0.20 μB per atom, changes by −0.13% when squeezed and by +0.13% when stretched, so d ln m/d ln V is 0.07. The net moment doesn't change.", "The remaining notes are on the crystal's structure and ground state.", "The magnetic order is undecided, since the lowest states are too close to rank with confidence.", "An order of the f orbitals shifts atoms by up to 0.01 Å, which is averaged out in the structure that is given."]}, "run_times": {"this_property": ["r²SCAN+U relaxation in a fixed cell, 5 runs (22 atoms, 5×5×5 k-mesh, spin-polarised): from 67 s (1 step) to 10 min (4 steps) on 16 vCPUs (AMD EPYC), summing to 19 min.", "r²SCAN+U relaxation in a fixed cell, with its SCF unconverged (22 atoms, 5×5×5 k-mesh, spin-polarised): 2.0 min on 16 vCPUs (AMD EPYC).", "r²SCAN+U single point with band energies, 3 runs (22 atoms, 5×5×5 k-mesh, spin-polarised): from 40 s (bands at 14 k-points) to 46 s (bands at 15 k-points) on 16 vCPUs (AMD EPYC), summing to 2.2 min.", "Together these used 6.2 vCPU-hours."]}}